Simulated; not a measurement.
{"formula": "ThRh3", "space_group": "Pm-3m", "property": "relaxed structure and ground state", "method": {"name": "OFR2", "program": "VASP 6.6.1", "in_general": "The crystal is relaxed with density functional theory in VASP, a plane-wave PAW code, using OFR2, a meta-GGA functional that takes the density's Laplacian in place of the orbitals' kinetic energy, with spin. DFT starts from a learned potential's guess (PET-MAD or PET-OMat) where that lies near the starting structure, and from the starting structure too where the guess goes far. A few collinear magnetic orders are tried wherever a moment survives, and the relaxation keeps the starting symmetry unless such an order lowers it. All this is at 0 K, for perfectly ordered crystals, without zero-point energy, spin–orbit coupling, a Hubbard U or long-range dispersion forces. VASP gives the energies, forces and stresses, and our own optimiser moves the atoms and the cell, with the stress corrected for the finite cutoff. In our tests 14 of 17 magnets with up to four atoms gave a result, for 4 to 38 core-hours each, and most larger ones hadn't after three hours on 16 CPUs. Its stress missed its energy's slope by enough to move the volumes of elemental H, Mn and Fe by 4 to 5%, and its forces on Zr were noisy by up to 0.08 eV/Å. Two elements that it doesn't take here converged in it to energies that seem too low by over 0.1 eV per atom, and a compound could do the same.", "caveats": ["In our tests this functional took one or more elements, which it isn't run on, to energies that seem too low by over 0.1 eV per atom. A compound could do the same."]}, "notes": ["Thorium has no stable isotope, so this crystal is radioactive."], "structure": {"cell": {"a": 4.08}, "sites": [["Th", "1a", 0, 0, 0], ["Rh", "3c", 0, 0.5, 0.5]], "relaxed_in": "OFR2", "starting_structure": "a measured one from the Crystallography Open Database", "before_relaxation": {"space_group": "Pm-3m", "cell": {"a": 4.146}, "sites": [["Th", "1a", 0, 0, 0], ["Rh", "3c", 0, 0.5, 0.5]]}}, "values": {"volume_Å3_per_atom": 16.98, "density_g_per_cm3": 13.22, "formation_energy_eV_per_atom": -0.681, "band_gap_eV": 0.0, "magnetic_order": "none"}, "measured": ["Measured at an unlisted temperature: a = 4.146 Å (Murabayashi and Kleykamp, Journal of the Less-Common Metals 39, 235, 1975; COD 1522560). The relaxed volume is 4.7% smaller."], "notes_on_the_results": {"notes": ["Relaxed ThRh₃: space group Pm-3m, 4 atoms in the primitive cell, 16.98 Å³ per atom, 13.22 g/cm³", "Neighbours: Th has 12 Rh at 2.88 Å [cuboctahedron]. Rh has 4 Th at 2.88 Å and 8 Rh at 2.88 Å [cuboctahedron].", "Formation energy: −0.681 eV per atom, from fcc Th (space group Fm-3m) and fcc Rh (space group Fm-3m).", "Magnetism: no moments. No lower state came from starting with parallel spins.", "Band gap (OFR2): none, so it is a metal. The density of states at the Fermi level, averaged over about 0.1 eV, is 0.82 per eV per atom."]}, "run_times": {"this_calculation": ["VASP, OFR2 single point, 3 runs (4 atoms, light settings): from 53 s (500 k-points) to 98 s (500 k-points, spin-polarised) on 4 vCPUs (AMD EPYC), summing to 3.4 min.", "The learned potential PET-OMat, finite-difference Hessian to precondition DFT's relaxation, 2 runs (4 atoms): 8 to 10 s each on 4 vCPUs.", "VASP, OFR2 relaxation (4 atoms, 250 k-points, 3 steps): 2.2 min on 4 vCPUs (AMD EPYC).", "VASP, OFR2 relaxation (4 atoms, 1,458 k-points, 3 steps): 97 s on 16 vCPUs (Intel Xeon).", "VASP, OFR2 single point with band energies (4 atoms, 686 k-points, bands at 78 k-points): 2.1 min on 4 vCPUs (AMD EPYC).", "Together these used 58 vCPU-minutes."]}}